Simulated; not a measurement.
{"formula": "SrIr2GeAs", "space_group": "I4mm", "property": "relaxed structure and formation energy", "method": {"name": "r²SCAN", "program": "our DFT code", "known_error": "On compounds other than oxides and halides in our tests, it missed measured formation enthalpies by 0.06 eV per atom and volumes by 1.6% on average. Its competing phases and elements may have used any of our builds. Put on one zero, their energies agreed within 0.13 meV per atom in nine of ten, but about one magnetic run in fifty ended in another state."}, "notes": ["A learned potential took the relaxation's first steps, and DFT finished it. No distortion of lower symmetry was looked for, except any that an order of spins or orbitals brings, so the crystal may be unstable against one.", "The values with spin–orbit coupling rest on a further run, with no atom moved. All the others leave it out. In our tests on six compounds, our DFT code and VASP differed by 0.01 eV per atom on average in the coupling's effect on the formation energy.", "The hull is built from a list of measured and predicted phases of these elements, in the same method. Most of those were relaxed by a learned potential and then loosely by DFT, which in a few left the potential's cell as it was.", "In our tests the cohesive energies of 22 transition metals missed by 0.4 eV per atom on average, and a compound carries its elements' errors in proportion.", "The states at the Fermi level are averaged over about 0.1 eV.", "Our list of phases has no other structure of this formula, so none was compared."], "structure": {"cell": {"a": 4.112, "c": 11.831}, "sites": [["Sr", "2a", 0, 0, 0], ["Ir", "4b", 0, 0.5, 0.2472], ["Ge", "2a", 0, 0, 0.3614], ["As", "2a", 0, 0, 0.6351]], "relaxed_in": "r²SCAN", "before_relaxation": {"source": "a calculated one from the Open Quantum Materials Database", "space_group": "I4mm", "cell": {"a": 4.189, "c": 11.251}, "sites": [["Sr", "2a", 0, 0, 0], ["Ir", "4b", 0, 0.5, 0.2482], ["Ge", "2a", 0, 0, 0.3684], ["As", "2a", 0, 0, 0.6282]]}}, "values": {"formation_energy_eV_per_atom": -0.697, "energy_above_hull_meV_per_atom": 26, "cohesive_energy_eV_per_atom": 5.26, "band_gap_eV": 0.0, "states_at_fermi_level_per_eV_per_atom": 0.34, "unenhanced_sommerfeld_coefficient_mJ_per_K2_per_mol_of_atoms": 0.81, "density_g_per_cm3": 10.29, "volume_Å3_per_atom": 20.01, "magnetic_order": "none", "formation_energy_with_spin_orbit_eV_per_atom": -0.674, "band_gap_with_spin_orbit_eV": 0.0, "states_at_fermi_level_with_spin_orbit_per_eV_per_atom": 0.35, "dimensions_of_bonding": 3, "is_polar": true, "nearest_neighbours_Å": {"Ir–As": 2.45, "Ir–Ge": 2.46, "Sr–As": 3.32}, "neighbours": {"Sr": "4 As at 3.32 Å and 4 Ge at 3.34 Å", "Ir": "2 As at 2.45 Å, 2 Ge at 2.46 Å and 4 Ir at 2.91 Å", "Ge": "4 Ir at 2.46 Å, 1 As at 3.24 Å and 4 Sr at 3.34 Å", "As": "4 Ir at 2.45 Å, 1 Ge at 3.24 Å and 4 Sr at 3.32 Å"}, "shortest_distances_of_other_pairs_Å": {"Sr–Ir": 3.58}, "lowest_mixture_of_other_formulas": [{"formula": "SrIr2As2", "space_group": "P3_221", "share_of_atoms": 0.5, "formation_energy_eV_per_atom": -0.725, "structure_is_by_analogy": true}, {"formula": "SrIr2Ge2", "space_group": "I4/mmm", "share_of_atoms": 0.5, "formation_energy_eV_per_atom": -0.721, "structure_is_from": "the Materials Project"}], "energy_above_that_mixture_meV_per_atom": 26}, "notes_on_the_results": {"notes": ["Through its 4 As, Sr shares edges with 4 Sr, and corners with 4 Sr (Sr–As–Sr 122°). That count leaves out Ir and Ge.", "The formation energy is relative to fcc Sr (ferromagnetic in r²SCAN, unlike the real metal; the moments lower that metal by about 8 meV per Sr atom), fcc Ir, diamond Ge and black As (not its usual form).", "No lower state came from starting with parallel spins."]}, "run_times": {"relaxation_and_ground_state": ["The learned potential PET-MAD, first guess at the structure, which DFT may not use (5 atoms): 15 s on 4 vCPUs (AMD EPYC).", "Our DFT code, r²SCAN single point, 5 runs (5 atoms): from 7 s (288 k-points, light settings) to 16 s (864 k-points) on 4 vCPUs (AMD EPYC), summing to 55 s.", "Our DFT code, r²SCAN relaxation (5 atoms, 400 k-points, 7 steps): 21 s on 4 vCPUs (AMD EPYC).", "Our DFT code, r²SCAN single point with band energies (5 atoms, 512 k-points, bands at 187 k-points): 25 s on 4 vCPUs (AMD EPYC).", "Our DFT code, r²SCAN single point with density of states (5 atoms, 243 k-points, 1,944-point k-mesh for the density of states): 20 s on 4 vCPUs (AMD EPYC).", "Our DFT code, r²SCAN+SOC single point with density of states (5 atoms, 243 k-points, 1,944-point k-mesh for the density of states): 19 s on 16 vCPUs (AMD EPYC).", "Together these used 14 vCPU-minutes."]}}